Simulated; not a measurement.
{"formula": "CaPt4Sn2", "space_group": "P4_2/mnm", "property": "electric field gradients and quadrupole couplings", "method": {"name": "r²SCAN", "program": "dft", "known_error": "These runs use's own PAW data, which differ from the ground state's."}, "notes": ["The gradients are for atoms at rest. Vzz is the tensor's principal value of largest size. A coupling is the size of eQVzz/h, for the isotope's tabulated quadrupole moment Q (Stone, IAEA, INDC(NDS)-0833, 2021).", "Spin–orbit coupling is left out, which can move the gradients at and beside Pt and Sn. In our tests it moved some heavy elements' by next to nothing, and Bi's in Bi₂Se₃ by over half.", "We haven't compared a gradient at Pt with measurement, so the known error doesn't cover it."], "caution": "Some of these results are doubtful; see the notes after them.", "values": {"sites": {"Ca": {"Vzz_1e21_V_per_m2": -0.47, "asymmetry": 0.84, "isotope": "43Ca", "quadrupole_coupling_size_MHz": 0.462, "highest_NQR_line_MHz": 0.092}, "Pt": {"Vzz_1e21_V_per_m2": 8.26, "asymmetry": 0.85, "Vzz_axis": "at right angles to c"}, "Sn": {"Vzz_1e21_V_per_m2": 14.7, "asymmetry": 0.1}}}, "structure": {"cell": {"a": 8.023, "c": 4.23}, "sites": [["Ca", "2a", 0, 0, 0], ["Pt", "8i", 0.1597, 0.5849, 0], ["Sn", "4f", 0.2779, 0.2779, 0]], "relaxed_in": "r²SCAN", "starting_structure": "a guess, made by putting other elements into a known structure and scaling its cell"}, "ground_state": {"method": "r²SCAN", "program": "dft", "energy_above_hull_meV_per_atom": 165, "magnetic_order": "none"}, "notes_on_the_results": {"notes": ["At Pt, a coarser mesh of k-points changes the gradient by 6%.", "By Löwdin's projections in the DFT code, Pt's d orbitals hold 9.09 electrons, and dxy + dx²−y² − (dxz + dyz)/2 − dz² is −0.04, with z along the axis of Vzz. These counts move charge from anions to cations, so they compare only between sites with like neighbours, and to about 0.03 electron. A positive imbalance makes Vzz more positive, but uneven p orbitals, which aren't counted, often outweigh it.", "The gradient at Pt is what is left of large parts that cancel.", "At Ca and Sn, a coarser mesh of k-points may change the gradient by up to a quarter, or by 0.04 × 10²¹ V/m² where it is small.", "Where the asymmetry is near 1, Vzz's sign and axis say little.", "The remaining notes are on the crystal's structure and ground state.", "Another structure of this formula, one built by analogy with a form of CaNi₄Sn₂, in space group I4/mcm, lies 54 meV per atom below the crystal."]}, "run_times": {"this_property": ["r²SCAN single point with electric field gradients (14 atoms, 640 k-points): 80 s on 4 vCPUs (Intel Xeon).", "r²SCAN single point with electric field gradients on a coarser k-mesh as a check (14 atoms, 350 k-points): 39 s on 4 vCPUs (Intel Xeon).", "r²SCAN single point (14 atoms, 350 k-points): 79 s on 4 vCPUs (Intel Xeon).", "Together these used 13 vCPU-minutes."]}}